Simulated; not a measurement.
{"property": "migration barrier of a dopant or an impurity", "host": "ZnSe", "host_structure": "zinc-blende", "guest": "Sb", "defect": "interstitial Sb", "charge": 3, "unpaired_electrons": 0, "choice_of_charge": "A rough first look in r²SCAN tried the charges +3, +1, 0 and −1. This one was taken as the lowest of those over part of the gap. It needn't be the stable one at a given Fermi level.", "definition": "The highest point of the lowest path that was found on which the guest can travel without end in at least one direction, counted from the defect's lowest form (a form is a relaxed local minimum), at a fixed charge and spin. As for diffusion in equilibrium, the path needn't pass through that form, though a guest that starts there has to get out of it first. The guest may take a host atom's site while that atom stays beside it (within 3.3 Å for the lowest form, unless the path has a lower one, and about 4.7 Å on the way, or 0.3 Å more in the larger cell). It leaves out the energy to form the defect, and any trapping at others.", "method": "Plane-wave PAW DFT in our DFT code, on the host's r²SCAN lattice, with the supercell fixed and all atoms free. Forms were relaxed from many starts and joined by climbing-image elastic bands, in r²SCAN at 420 eV, in 64 sites with 2×2×2 k-points. The search then went on from its low forms and hops in 128 sites with one mean-value k-point. In all it took 107 relaxations and 81 bands in r²SCAN. r²SCAN's barrier is from single points on the deciding structures, at 520 eV with 2×2×2 k-points. HSE06's adds to each of those the change from r²SCAN to HSE06 in the 64-site cell, where both relaxed the forms and the bands. HSE06 had no search of its own. The barrier has no spin polarisation. Single points at 420 eV, with the searches' k-points, then tested the lowest form and the highest saddle against r²SCAN's triplet and, if that lay under 2.5 eV above, against a start with opposite spins. Warnings about magnetism can come from those. A charged cell has a uniform background, and no correction, which would nearly cancel in a barrier. There is no zero-point, thermal, spin–orbit or added dispersion term.", "known_errors": "Against measured barriers of interstitials, r²SCAN missed 13 in covalent semiconductors, mostly silicon, by 0.11 eV on average (at worst 0.75 too low); 5 of H, Li and He in TiO₂, SnO₂ and In₂O₃ by 0.42 eV on average (at worst 1.15 too low); and 10 loosely measured ones, most in nitrides, by 0.43 eV on average (at worst 1.15 too low). HSE06 did about as well. None was of a halogen or in HfO₂, ZrO₂ or Al₂O₃, and a measured barrier can include trapping or be along a harder direction. The search can miss a lower form or path. A second one, with other random starts and twice the effort, moved 3 of 97 barriers by over 0.1 eV. VASP, on the same structures, came within 0.02 eV of 18 r²SCAN barriers of closed-shell defects in hosts with a gap, on average, and 0.11 at worst.", "migration_barrier_eV": {"r2SCAN": 0.32, "HSE06": 0.32}, "r2SCAN_barrier_is_for_travel": "in all three dimensions", "directions": {"about": "These are r²SCAN's as relaxed, and those by extent count from form A. Directions and planes are in the conventional cell, and stand for their equivalents, which together may span more dimensions than one path does. All but the lowest had a lighter search, and so are upper bounds.", "r2SCAN_barriers_by_extent_of_travel_eV": {"in all three dimensions": 0.34}, "if_it_never_rests_on_a_host_site": {"r2SCAN_barrier_eV": 0.9, "from_a_form_whose_r2SCAN_energy_is_eV": 0.16, "which_is": "Sb between the sites. Nearest to the guest are 1 Se at 2.61 Å, 4 Zn at 2.81 to 2.96 Å and 4 Se at 2.86 to 2.97 Å."}}, "path": {"about": "Structures and energies here are r²SCAN's as relaxed, before the final single points, and energies count from form A. A letter stands for all of a form's copies by symmetry, and a hop may be taken either way. Up to five of the lowest forms are listed, with those on the path. Other atoms than those named may lie well off their sites.", "forms": {"A": {"r2SCAN_energy_eV": 0.0, "is": "Sb between the sites, with a displaced Zn atom 3.9 Å from it. Nearest to the guest are 3 Se at 2.62 to 2.68 Å and 3 Zn at 3.07 to 3.19 Å."}, "B": {"r2SCAN_energy_eV": 0.01, "is": "Sb 0.5 Å from a site of Zn, with a displaced Zn atom 3.2 Å from it. Nearest to the guest are 3 Se at 2.66 to 2.73 Å, 1 Se at 2.94 Å and 1 Zn at 3.23 Å."}, "C": {"r2SCAN_energy_eV": 0.16, "is": "Sb between the sites. Nearest to the guest are 1 Se at 2.61 Å, 4 Zn at 2.81 to 2.96 Å and 4 Se at 2.86 to 2.97 Å."}, "D": {"r2SCAN_energy_eV": 0.2, "is": "Sb between the sites. Nearest to the guest are 4 Zn at 2.79 to 2.81 Å and 6 Se at 2.86 to 2.91 Å."}, "E": {"r2SCAN_energy_eV": 0.71, "is": "Sb between the sites. Nearest to the guest are 3 Se at 2.52 to 2.67 Å, 1 Zn at 2.84 Å, 1 Se at 3.04 Å and 2 Zn at 3.14 Å."}, "F": {"r2SCAN_energy_eV": 0.81, "is": "Sb between the sites. Nearest to the guest are 4 Se at 2.65 to 2.67 Å and 6 Zn at 3.10 to 3.12 Å."}}, "hops": [{"hop": 1, "between": ["A", "B"], "largest_moves": "Sb by 1.8 Å", "r2SCAN_energies_along_it_eV": [0.0, 0.24, 0.1, 0.06, 0.03, -0.02]}, {"hop": 2, "between": ["C", "A"], "largest_moves": "Zn by 2.5 Å and Sb by 0.8 Å", "r2SCAN_energies_along_it_eV": [0.16, 0.19, 0.19, 0.23, 0.34, 0.25, 0.09, 0.01], "is_the_highest": true}, {"hop": 3, "between": ["C", "D"], "largest_moves": "Zn by 0.9 Å", "r2SCAN_energies_along_it_eV": [0.16, 0.17, 0.2, 0.2, 0.21]}, {"hop": 4, "between": ["B", "B"], "largest_moves": "Se by 0.7 Å, Se by 0.7 Å and Sb by 0.7 Å", "r2SCAN_energies_along_it_eV": [0.01, 0.04, 0.05, 0.03, 0.01]}], "a_sequence_of_hops_that_repeats": [1, 2, 3, 3, 2, 1, 4], "at_the_highest_saddle": "Nearest to the guest are 3 Se at 2.60 to 2.80 Å, 4 Zn at 2.93 to 3.11 Å and 2 Se at 3.16 to 3.23 Å."}, "r2SCAN_as_relaxed_by_sites_in_the_supercell_eV": {"64": 0.29, "128": 0.34, "64, for the larger cell's form and saddle": 0.26}, "structures": {"about": "The cells are the host's r²SCAN ones. The atoms are those within 4.5 Å of the guest, in Å from it, as r²SCAN relaxed them. The saddle needn't lie beside the lowest form.", "space_group": "F-43m (216)", "conventional_cell_ang": [[5.666, 0.0, 0.0], [0.0, 5.666, 0.0], [0.0, 0.0, 5.666]], "supercell_ang": [[0.0, 11.332, 11.332], [11.332, 0.0, 11.332], [11.332, 11.332, 0.0]], "lowest_form": ["Sb 0.00 0.00 0.00", "Se -0.53 0.58 -2.50", "Se 2.50 0.58 0.54", "Se -0.56 -2.56 0.56", "Zn 1.03 2.09 1.99", "Zn -1.99 2.09 -1.04", "Zn -2.22 -0.62 2.21", "Se -3.34 0.56 0.42", "Se -0.45 3.35 0.45", "Se -0.42 0.56 3.34", "Zn 0.98 -3.59 -0.98", "Se 2.38 -2.27 -2.39", "Zn 3.87 -0.99 1.94", "Zn -1.94 -1.00 -3.87", "Zn 3.85 2.00 -1.04", "Zn 1.04 2.00 -3.85"], "highest_saddle": ["Sb 0.00 0.00 0.00", "Se -0.38 -2.55 0.39", "Se -0.24 0.43 -2.62", "Se 2.72 0.55 0.39", "Zn -1.93 -1.11 1.89", "Zn -1.86 1.99 -1.22", "Zn 2.55 -0.60 -1.64", "Zn 0.85 2.19 2.04", "Se -3.12 0.40 0.27", "Se -0.35 0.39 3.18", "Se -0.34 3.32 0.26", "Zn -1.80 -3.90 -1.22", "Zn 1.23 -3.91 1.79"]}, "warnings_in_any_run_including_those_set_aside": {"cutoff_below_recommended": "The cutoff of 420 eV is below the recommended 500 eV.", "neb_end_point": "The last end point has a residual force of 0.0827 eV/Å, so the barrier from this end point is underestimated.", "barrier_in_doubt": "The path is highest at an end point, so it has no barrier, to the accuracy of force_tolerance.", "lost_moment": "An atom or the cell lost its initial magnetic moment."}, "run_times": ["a first look at one charge, with several r²SCAN relaxations side by side, in our DFT code (65 atoms): 642 s on 16 vCPUs (AMD EPYC).", "a stretch of the search, which is many r²SCAN relaxations and elastic bands, in our DFT code, 7 runs (65 to 129 atoms): 1,150 to 6,388 s each on 16 vCPUs (AMD EPYC).", "r²SCAN single point, in our DFT code, 2 runs (65 atoms): 64 to 67 s each on 16 vCPUs (AMD EPYC).", "r²SCAN single point, at the higher cutoff and on the finer mesh, in our DFT code, 6 runs (129 atoms): 157 to 234 s each on 16 vCPUs (AMD EPYC).", "relaxations in r²SCAN and then in HSE06, in our DFT code, 3 runs (65 atoms): 344 to 410 s each on 16 vCPUs (AMD EPYC).", "elastic bands in r²SCAN and then in HSE06, with their ends' relaxations, in our DFT code, 3 runs (65 atoms): 733 to 1,679 s each on 16 vCPUs (AMD EPYC).", "HSE06 single point, in our DFT code (65 atoms): 276 s on 16 vCPUs (AMD EPYC).", "r²SCAN single points that test a closed shell against spin-polarised states, in our DFT code (129 atoms): 463 s on 16 vCPUs (AMD EPYC).", "r²SCAN and HSE06 single points that test a closed shell against spin-polarised states, in our DFT code, 2 runs (65 atoms): 1,744 to 1,796 s each on 16 vCPUs (AMD EPYC)."]}